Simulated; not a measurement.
{"formula": "Ca2NiRuSi2", "space_group": "P-4m2", "property": "orbital make-up of the electronic states", "method": {"name": "r²SCAN, with Löwdin's projections of the states", "program": "our DFT code", "known_error": "In our tests on 61 crystals, our DFT code and VASP agreed within 0.05 eV on a centre and 1 point on a share nine times in ten, but another choice of orbitals often changes a share by 10 to 60% of itself, and typically moves a centre by 0.1 eV, or by 0.3 for an early metal's d and 0.7 for a metal's p."}, "notes": ["Our DFT code projects the states on free atoms' orbitals, made orthogonal by Löwdin's method, and our own script averages over energy, so counts and shares are approximate.", "A shell's centre is the mean energy of the middle 80% of its filled states, over all its element's atoms, and its marks are the means around their 10% and 90% points. Its count includes its share of the bonds, so a formally empty shell has one too.", "Energies are from the Fermi level, and states are counted down to −12 eV, or −17 for Si 3p. A shell may have gaps between its marks, so its centre is a mean and needn't be a level. Weight in a distant band can pull a mark far out, and the centre too.", "Densities of states are of both spins, and are converged to about 5%, except beside narrow peaks and in dips. Those at the Fermi level are averaged over about 0.1 eV, so beside a steep edge they take in its tail.", "The rest of the states lies in shells that aren't named, such as most elements' outer s, or in no orbital, as between the atoms. Most metals' empty p shells aren't projected on, so their neighbours' counts and shares take in part of that weight.", "The empty d shell of Ca is projected on for the shares, and not for the counts.", "The d shell of Ca is wide enough to take in part of the neighbours' states, so its weight at the Fermi level can be too high."], "values": {"filled_shells": {"Ni 3d": {"electrons_per_atom": 8.9, "centre_eV": -2.49, "lower_mark_eV": -4.0, "upper_mark_eV": -1.5}, "Ru 4d": {"electrons_per_atom": 7.7, "centre_eV": -2.93, "lower_mark_eV": -5.3, "upper_mark_eV": -1.1}, "Si 3p": {"electrons_per_atom": 3.4, "centre_eV": -3.19, "lower_mark_eV": -5.0, "upper_mark_eV": -0.9}}, "states_at_the_fermi_level_per_eV_per_atom": 0.55, "mean_states_per_eV_per_atom_in_ranges_from_the_fermi_level": {"−1.5 to 0 eV": 0.48, "−0.3 to 0 eV": 0.49, "0 to 0.3 eV": 0.58, "0 to 1.5 eV": 0.64}, "shares_at_the_fermi_level_percent": {"Ca 3d": 33, "Si 3p": 20, "Ru 4d": 19, "Ni 3d": 10, "the rest": 17}, "states_at_the_fermi_level_per_eV_per_atom_of_its_element": {"Ca 3d": 0.55, "Ni 3d": 0.33, "Ru 4d": 0.62, "Si 3p": 0.33}}, "structure": {"cell": {"a": 4.032, "c": 6.996}, "sites": [["Ca", "2g", 0, 0.5, 0.328], ["Ni", "1a", 0, 0, 0], ["Ru", "1b", 0.5, 0.5, 0], ["Si", "2g", 0, 0.5, 0.8208]], "relaxed_in": "r²SCAN", "starting_structure": "a calculated one from the Open Quantum Materials Database"}, "ground_state": {"method": "r²SCAN", "program": "our DFT code", "energy_above_hull_meV_per_atom": 23, "magnetic_order": "none"}, "notes_on_the_results": {"notes": ["Within 1.5 eV of the Fermi level the density of states, per eV and atom and averaged over about 0.1 eV, is highest (1.17) at the lower end of that range. Within 1.5 eV of the Fermi level it is lowest (0.24) at −0.65 eV."]}, "run_times": {"this_property": ["Our DFT code, r²SCAN single point with density of states, 2 runs (6 atoms, 405 k-points, 2,560-point k-mesh for the density of states): 44 to 50 s each on 4 vCPUs (AMD EPYC).", "Of these, the runs added for the analysis of the shells (methods run: r²SCAN) used 2.9 vCPU-minutes.", "Of these, the runs added for the analysis of the Fermi level (methods run: r²SCAN) used 3.3 vCPU-minutes.", "A calculation may also rest on runs that weren't added for it."]}}